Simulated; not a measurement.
{"formula": "GdFe3(BO3)4", "space_group": "R32", "property": "the elastic constants, and the bulk, shear and Young's moduli, in a hybrid", "method": {"name": "small strains in a hybrid, starting from the crystal as relaxed in PBE0", "program": "dft", "run_in": "PBE0", "as_run": ["The DFT code strained the relaxed crystal in PBE0. Its stresses aren't corrected for its coarse k-mesh, since we make no such correction for a magnetic insulator."], "by_quantity": ["bulk modulus: PBE0, Hill's mean"], "in_general": "The crystal is strained slightly along each independent direction, in the hybrid that relaxed it and its own magnetic order. Each cell's atoms are relaxed on a coarse k-mesh, and r²SCAN's change of stress on a fine one corrects for that, except in a magnetic or correlated insulator, or where a strain nearly closes r²SCAN's gap. The moduli are Hill's means at 0 K. The DFT code relaxes the crystal and each strained cell's atoms, and gives the stresses. Our own scripts combine them and fit the constants."}, "notes": ["The DFT code strained the relaxed crystal in PBE0. Its stresses aren't corrected for its coarse k-mesh, since we make no such correction for a magnetic insulator."], "structure": {"cell": {"a": 9.551, "c": 7.607}, "sites": [["Gd", "3a", 0, 0, 0], ["Fe", "9d", 0.5489, 0, 0], ["B", "3b", 0, 0, 0.5], ["B", "9e", 0.4488, 0, 0.5], ["O", "9e", 0.5923, 0, 0.5], ["O", "9e", 0.856, 0, 0.5], ["O", "18f", 0.0241, 0.2117, 0.1828]], "relaxed_in": "PBE0", "starting_structure": "a measured one from the Crystallography Open Database"}, "values": {"bulk_modulus_in_GPa": 182, "shear_modulus_in_GPa": 61, "Young's_modulus_in_GPa": 165}, "notes_on_the_results": {"notes": ["Elastic constants in GPa (atoms relaxed under strains of about 1%, x along a and y in the plane of a and b): C₁₁ = 342, C₁₂ = 190, C₁₃ = 110, C₃₃ = 217, C₄₄ = 51.3, C₁₄ = 26.4.", "A polycrystal, by Hill's mean: bulk modulus 182 GPa, shear modulus 61.2 GPa, Young's modulus 165 GPa, Poisson's ratio 0.35."]}, "run_times": {"this_calculation": ["PBE0 relaxation in a fixed cell for the elastic constants, 5 runs (40 atoms, 3×3×3 k-mesh, spin-polarised): from 1.9 min (6 steps) to 3.0 min (7 steps) on 32 vCPUs, summing to 12 min."]}}